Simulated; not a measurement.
{"formula": "K4P4O12·2H2O", "space_group": "P-1", "property": "band gap", "method": {"name": "HSE06, without phonons or spin–orbit coupling, but for the values that name the coupling", "program": "dft"}, "structure": {"cell": {"a": 8.131, "b": 8.205, "c": 11.18, "alpha": 82.37, "beta": 84.29, "gamma": 88.85}, "sites": [["K", "2i", 0.1137, 0.202, 0.0701], ["K", "2i", 0.2139, 0.3762, 0.4258], ["K", "2i", 0.253, 0.7939, 0.552], ["K", "2i", 0.3195, 0.7184, 0.0476], ["H", "2i", 0.236, 0.0133, 0.3196], ["H", "2i", 0.4036, 0.0544, 0.3579], ["H", "2i", 0.4313, 0.3818, 0.1663], ["H", "2i", 0.48, 0.2011, 0.1826], ["P", "2i", 0.0209, 0.7859, 0.2825], ["P", "2i", 0.1254, 0.504, 0.7965], ["P", "2i", 0.2827, 0.0441, 0.7857], ["P", "2i", 0.4419, 0.3605, 0.6979], ["O", "2i", 0.0236, 0.3311, 0.8153], ["O", "2i", 0.0242, 0.6385, 0.7373], ["O", "2i", 0.0509, 0.6879, 0.3999], ["O", "2i", 0.1477, 0.902, 0.2165], ["O", "2i", 0.1517, 0.1158, 0.6923], ["O", "2i", 0.1875, 0.5155, 0.9152], ["O", "2i", 0.1989, 0.9845, 0.9072], ["O", "2i", 0.2727, 0.4696, 0.6934], ["O", "2i", 0.2856, 0.0613, 0.383], ["O", "2i", 0.3847, 0.2069, 0.7998], ["O", "2i", 0.3926, 0.9294, 0.7212], ["O", "2i", 0.4226, 0.2816, 0.1289], ["O", "2i", 0.4313, 0.5505, 0.249], ["O", "2i", 0.4776, 0.3088, 0.576]], "relaxed_in": "r²SCAN", "starting_structure": "a measured one from the Crystallography Open Database"}, "values": {"band_gap_eV": 7.08, "gap_type": "direct", "valence_top_at": "Γ", "conduction_bottom_at": "Γ", "least_direct_gap_eV": 7.08, "band_gap_with_spin_orbit_eV": 7.08}, "ground_state": {"method": "r²SCAN", "program": "dft", "energy_above_hull_meV_per_atom": 30, "band_gap_eV": 5.95, "magnetic_order": "none"}, "notes_on_the_results": {"notes": ["Spin–orbit coupling doesn't change the gap in r²SCAN on this structure, and so is taken not to change HSE06's."], "on_the_method": {"known_error": "In our tests on 19 crystals other than halides to which it gave over 6 eV, HSE06 missed the measured gap, mostly an edge of absorption, by 0.65 eV on average, and was usually too narrow."}}, "run_times": {"this_property": ["HSE06 single point with band energies (52 atoms, 8 k-points, bands at 4 k-points): 24 s on 32 vCPUs (AMD EPYC).", "r²SCAN+SOC single point with band energies (52 atoms, 18 k-points, with a search for the band edges over many further k-points): 53 s on 16 vCPUs (AMD EPYC).", "Together these used 27 vCPU-minutes.", "Of these, the runs added for a study of the band edges with spin–orbit coupling (methods run: r²SCAN+SOC) used 14 vCPU-minutes.", "A calculation may also rest on runs that weren't added for it."]}}